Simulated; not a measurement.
{"step": "Rh(CH3C(O)CHC(CH2)O)(CO)2* → Rh(CO)2* + CH3C(O)CHC(CH2)O*", "face": "Rh(111)", "about": "Part of a network of reactions for the thermal atomic layer deposition of Rh on itself. The slab was cut from the crystal at rev-vdW-DF2's lattice (a = 3.811 Å), and is 6.6 Å thick, with its lowest 50% of atoms held. In rev-vdW-DF2's tests of this slab with Cl, CO and an adatom, a finer k-mesh than the energies' moved an energy of adsorption by up to 0.01 eV (0.6%), a wider cell (where the site was the same) by 0.04 eV (2.1%), and more held layers by 0.06 eV (3.0%), where the percentages are of those energies' mean size. The clean slab has no moment in rev-vdW-DF2, but r²SCAN+rVV10 has a magnetic state that is 3 meV an atom lower, which isn't used.", "method": "Plane-wave PAW DFT in our DFT code. rev-vdW-DF2 made the structures and vibrations, from starts that learned potentials proposed, and r²SCAN+rVV10, optB88-vdW and RPBE are single points on those structures. optB88-vdW is close kin to rev-vdW-DF2, so their agreement shows little, and RPBE has no dispersion, so it binds large fragments too weakly. A star marks what is adsorbed. Each fragment is alone in its cell on a clean face, where a film that grows is crowded and rough. Energies are electronic, with no zero-point energy unless they say so. The slab is Rh100, with its lowest 50 atoms held, in a cell of 1.57 nm² by 25 Å, with a dipole correction. Its k-mesh is 2×2 shifted for structures and 3×3 for energies, which are extrapolated from a Gaussian smearing of 0.2 eV. Each energy had a search for lower electronic states. rev-vdW-DF2's also tested for a magnet, and the other methods have spin only where it found one. Wavenumbers are with the slab held still, so by the reduced mass the stretch of a bond to one of its atoms is too low, by up to about half where that atom is much the lighter. Reactants and products are each at their lowest found, and apart, from runs that aren't among those timed here. Atoms count as bonded within 1.22 times the sum of their covalent radii plus 0.1 Å, and hollows of different stacking aren't told apart.", "search": "The learned potential PET-MAD began 32 scans, and refined the lowest, which it also tried at 24 other places. Another learned potential climbed from 32 copies of the lowest tops. DFT tried 3 of the lowest paths, and a lower one may exist. Moves between sites and conformers are taken to be faster than the step. One calculator jumped between all these structures, which is the likely cause of any warning on its trajectory's energy.", "known_errors": ["Against 15 barriers of small molecules on Ru, Rh, Ir and NiAl, derived from measurements (three are those of functionals that match molecular beams, one of them RPBE), the mean absolute error was 0.41 eV (46% of the mean size) in rev-vdW-DF2, 0.50 (55%) in r²SCAN+rVV10, 0.35 (39%) in optB88-vdW and 0.16 (18%) in RPBE. On average rev-vdW-DF2 put the 7 from the gas 0.56 eV (77%) too low, the 5 splittings on the surface 0.29 eV (31%) too low and the 3 recombinations 0.28 eV (22%) too high. In rev-vdW-DF2, 29 differences between them of over 0.2 eV (0.87 on average) were 58% off, and 86% had the right sign. So rev-vdW-DF2 missed our pass mark (0.2 eV and 25%, with differences under 50% off and 85% right in sign). RPBE met it. Trends between faces are barely tested. No measured case had a halogen, a precursor or a large ligand, or was on Mo or a silicide.", "In all 26 whole reactions that were checked against tabulated enthalpies (of metal halides, carbonyls and RuO₄), all four methods put the way from the gaseous precursor to the film too far uphill, by a mean 1.6 to 1.9 eV a molecule (47% to 57% of the mean size). Their spread doesn't show this error, and how it's shared among the steps is unknown.", "A random 162 steps were searched again on PET-MAD alone, about three times as hard and from another seed. In rev-vdW-DF2 its top was over 0.1 eV lower (about 14% of a typical barrier) in 24, and that much higher in 11. Only 10 of the lower ones were converged saddles that lead to the products, and those were at most 0.5 eV lower.", "As a test of the program alone, VASP made r²SCAN+rVV10 single points on the same structures for 1099 steps of smaller fragments without spin. Its barriers differed from our DFT code's by a mean 0.004 eV (0.6% of their mean size), and by at most 0.03."], "outcome": "The top is a saddle that was converged on DFT's forces, with a negative curvature along its mode. DFT relaxations from its two sides gave the structures before and after it. Those could stop at 0.05 eV/Å, so either may be a shelf and no true minimum. It's the highest point of a path of several stages, not all of which DFT followed. The reactants are still whole on both sides of this saddle, so it only changes how they're bound. A further search went on from there towards the products, and its top lies 0.07 eV lower in rev-vdW-DF2.", "top_above_the_reactants_eV": {"rev-vdW-DF2": 1.0, "r²SCAN+rVV10": 1.09, "optB88-vdW": 1.01, "RPBE": 0.9, "range": "0.19 eV, 19% of their mean size (0.09 eV without RPBE)"}, "reaction_energy_eV": {"rev-vdW-DF2": 0.36, "r²SCAN+rVV10": 0.27, "optB88-vdW": 0.47, "RPBE": 0.46, "range": "0.20 eV, 51% of their mean size (0.20 eV without RPBE)", "signs": "agree"}, "rates": {"about": "By transition-state theory, at kT/h over the highest in free energy of the top and the two sides, with no tunnelling, diffusion or count of equivalent paths. Where two fragments meet, a constant is per site, and is to be multiplied by both coverages. The adsorbate's atoms vibrate harmonically on a rigid slab, with imaginary modes and those under 50 cm⁻¹ raised to that, which understates the entropy of what is loosely bound.", "°C": [200, 300, 400], "forward": {"rev-vdW-DF2_zero_point_change_to_the_top_eV": -0.05, "rev-vdW-DF2_prefactor_over_the_top_at_300_°C_per_s": "3.7e+13", "log10_rate_constant_per_s": {"rev-vdW-DF2": [3.4, 5.2, 6.5], "r²SCAN+rVV10": [2.4, 4.4, 5.8], "optB88-vdW": [3.3, 5.2, 6.5], "RPBE": [4.5, 6.1, 7.3], "range": [2.1, 1.7, 1.5], "range_without_RPBE": [1.0, 0.8, 0.7]}}, "backward": {"rev-vdW-DF2_zero_point_change_to_the_top_eV": -0.02, "rev-vdW-DF2_prefactor_over_the_top_at_300_°C_per_s": "4.1e+13", "log10_rate_constant_per_s": {"rev-vdW-DF2": [6.9, 8.1, 9.0], "r²SCAN+rVV10": [5.0, 6.6, 7.7], "optB88-vdW": [8.0, 9.1, 9.8], "RPBE": [9.1, 9.9, 10.5], "range": [4.1, 3.3, 2.8], "range_without_RPBE": [3.0, 2.5, 2.1]}}}, "in_rev-vdW-DF2": {"apart": {"Rh(CH3C(O)CHC(CH2)O)(CO)2*": "Rh to 3 Rh; C to 1 Rh (×4); O to 1 Rh", "Rh(CO)2*": "Rh to 3 Rh; C to 1 Rh; C to 3 Rh", "CH3C(O)CHC(CH2)O*": "C to 1 Rh (×3); O to 1 Rh (×2)"}, "along_the_path": {"before": {"eV_against_the_top_on_the_structures_mesh": -0.01, "parting_Rh1–O14_Å": 2.11, "bonded": "Rh to 3 Rh; C to 1 Rh (×2); O to 1 Rh; C to 2 Rh"}, "top": {"eV_against_the_top_on_the_structures_mesh": 0.0, "parting_Rh1–O14_Å": 2.11, "bonded": "Rh to 3 Rh; C to 1 Rh (×2); O to 1 Rh; C to 2 Rh"}, "after": {"eV_against_the_top_on_the_structures_mesh": -0.19, "parting_Rh1–O14_Å": 2.12, "bonded": "Rh to 3 Rh; C to 1 Rh (×4); O to 1 Rh"}}, "at_the_top": {"bonds_to_the_slab_Å": {"Rh1–Rh(s)": [2.57, 2.65, 2.69], "C2–Rh(s)": [2.14], "O6–Rh(s)": [2.06], "C7–Rh(s)": [2.19], "C15–Rh(s)": [2.01, 2.33]}, "own_bonds_Å": {"C2–C5": 1.45, "C5–O6": 1.31, "C5–C7": 1.47, "C7–C9": 1.46, "C9–C10": 1.51, "Rh1–O14": 2.11, "C9–O14": 1.26, "Rh1–C15": 2.06, "C15–O16": 1.19, "Rh1–C17": 1.87, "C17–O18": 1.15}, "bader_charge_e": -0.58, "bader_charges_e": {"Rh1": 0.48, "C2": -0.11, "C5": 0.7, "O6": -1.02, "C7": -0.12, "C9": 0.84, "C10": -0.01, "O14": -1.1, "C15": 0.74, "O16": -1.07, "C17": 0.96, "O18": -1.1}, "work_function_eV": {"clean": 5.42, "with_it": 5.22}, "d_band_centre_of_the_bonded_atoms_when_clean_eV": -1.77, "largest_move_of_a_slab_atom_Å": 0.14, "wavenumbers_cm-1": "80i 36 51 54 68 76 99 113 120 140 150 178 194 198 258 300 339 342 367 376 381 385 403 427 452 479 541 607 649 717 824 886 918 922 970 987 989 1151 1198 1309 1332 1376 1397 1410 1416 1483 1696 1982 2918 2980 2993 3013 3020 3077", "structure_Å": "Rh1 0.00 0.00 2.13; C2 0.15 6.03 2.23; H3 -0.70 6.57 2.66; H4 1.13 6.41 2.53; C5 0.06 4.58 2.19; O6 1.15 3.87 2.10; C7 -1.27 3.95 2.29; H8 -2.08 4.64 2.53; C9 -1.48 2.61 2.82; C10 -2.88 2.21 3.21; H11 -3.11 1.20 2.84; H12 -3.64 2.91 2.83; H13 -2.93 2.18 4.31; O14 -0.53 1.81 3.07; C15 2.02 -0.13 1.77; O16 2.85 -0.16 2.63; C17 -0.16 -1.40 3.37; O18 -0.26 -2.33 4.04; Rh(s) -1.36 -0.99 0.04; Rh(s) -0.03 1.38 -0.04; Rh(s) 1.35 -1.03 0.10; Rh(s) -0.01 6.05 0.10; Rh(s) 1.36 3.67 0.06; Rh(s) -1.41 3.67 0.13; Rh(s) 2.68 1.33 0.07"}}, "notes": ["Whatever has over nine atoms other than H is in a wider cell than the rest. Each energy is taken against its own cell's clean slab."], "notes_on_the_results": {"doubts": ["Rh(CO)2* has a ligand that touches its Rh only by another atom than the usual C, which is 2.59 Å away."]}, "run_times": ["a search for a fragment's poses with the learned potential PET-MAD (118 atoms): 609 s on 16 vCPUs (AMD EPYC).", "a search for a step's saddles with the learned potential PET-MAD, 2 runs (118 atoms): 1,752 to 2,125 s each on 16 vCPUs (AMD EPYC).", "rev-vdW-DF2 search for a saddle and its ends in our DFT code, with the learned potential PET-MAD choosing the steps, 3 runs (118 atoms): 1,129 to 2,791 s each on 16 vCPUs (AMD EPYC).", "rev-vdW-DF2 relaxation of a slab in our DFT code (100 atoms): 59 s on 16 vCPUs (AMD EPYC).", "rev-vdW-DF2 single point on a slab in our DFT code, with a search for lower electronic states, 3 runs (100 to 118 atoms): 37 to 1,197 s each on 16 vCPUs (AMD EPYC).", "r²SCAN+rVV10 single point on a slab in our DFT code, with a search for lower electronic states, 2 runs (100 to 118 atoms): 352 to 563 s each on 16 vCPUs (AMD EPYC).", "optB88-vdW single point on a slab in our DFT code, with a search for lower electronic states, 2 runs (100 to 118 atoms): 75 to 156 s each on 16 vCPUs (AMD EPYC).", "RPBE single point on a slab in our DFT code, with a search for lower electronic states, 2 runs (100 to 118 atoms): 57 to 133 s each on 16 vCPUs (AMD EPYC).", "searches for saddles and their ends with a learned potential, and not DFT (118 atoms): 36 s on one shared H100.", "rev-vdW-DF2 force constants of an adsorbate by finite differences in our DFT code, 3 runs (118 atoms): 1,484 to 1,781 s each on 16 vCPUs (AMD EPYC)."]}